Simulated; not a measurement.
{"formula": "SrGeO3", "space_group": "Pm-3m", "property": "surface energy and band edges", "of": {"face": "(2 1 1)", "termination": "half a plane of O, with SrGeO at 0.78 Å beneath it as cut"}, "method": {"name": "r²SCAN on a slab, with HSE06 for the band edges that are marked so", "program": "dft", "known_error": "In our tests on ten faces, ionisation energies were on average 0.4 eV off in HSE06 and 0.8 in r²SCAN, and up to 1.1 and 1.7 too low (MgO), and seven faces' affinities 0.3 and 0.4 eV off on average, and up to 0.9 and 1.2; the surface energy is untested."}, "notes": ["The cut leaves half of one plane on each side, and a face that ends in a whole plane can have very different values.", "The cut breaks 28.2 Sr–O (2.69 Å) and 11.3 Ge–O (1.90 Å) bonds per nm², for the two new faces together.", "The slab is bare and stoichiometric. A learned potential (PET-OMat) chose its cut and starting positions, from which r²SCAN relaxed it, with its middle held. A reconstruction may have been missed.", "The remaining notes are on the crystal's structure and ground state.", "The measured crystal that matches it was made under high pressure, and may be only metastable at normal pressure.", "A real form can lie above another if it is made at high pressure or temperature. DFT can also misrank two forms, as r²SCAN puts rutile above anatase, and hcp Co above bcc."], "caution": "Some of these results are doubtful; see the notes after them.", "structure": {"cell": {"a": 3.803}, "sites": [["Sr", "1a", 0, 0, 0], ["Ge", "1b", 0.5, 0.5, 0.5], ["O", "3c", 0, 0.5, 0.5]], "relaxed_in": "r²SCAN", "starting_structure": "a measured one from the Crystallography Open Database", "slab": {"atoms": 55, "thickness_A": 17.1, "surface_cell": {"a": 5.38, "b": 6.59, "gamma": 90.0}}}, "values": {"surface_energy_J_per_m2": 1.0, "ionisation_energy_eV": 6.64, "electron_affinity_eV": 5.69, "ionisation_energy_hse06_eV": 7.5, "electron_affinity_hse06_eV": 5.48, "gap_at_face_eV": 0.95, "tensile_surface_stress_averaged_over_directions_N_per_m": 0.0, "outer_atoms_move_out_from_slab_middle_A": {"O": 0.38}}, "ground_state": {"method": "r²SCAN", "program": "dft", "energy_above_hull_meV_per_atom": 84, "magnetic_order": "none"}, "notes_on_the_results": {"notes": ["Relaxing moves O atoms by up to 1.4 Å, so the values are of a face that has rearranged, and may no longer end as it was cut.", "The remaining notes are on the crystal's structure and ground state.", "The crystal lies 84 meV per atom above another structure of this formula, a measured one (COD 1530475) in space group P-1.", "At its size, the gap in r²SCAN is typically 20 to 40% too narrow, by our tests, and can be under half the real one."]}, "run_times": {"this_property": ["The learned potential PET-OMat, first guess at the structure, which DFT may not use (5 atoms): 12 s on 4 vCPUs (AMD EPYC).", "The learned potential PET-OMat, screening and relaxations of candidate slabs, 3 runs (at most 128 atoms): from 52 s (1 face) to 4.0 min (7 faces) on 16 vCPUs, summing to 6.2 min.", "r²SCAN relaxation in a fixed cell, 9 runs (cell with vacuum): from 10 s (20 atoms, 36 k-points, 5 steps) to 1.7 min (80 atoms, 15 k-points, 9 steps) on 16 vCPUs (AMD EPYC), summing to 6.7 min.", "r²SCAN single point, 10 runs: from 7 s (5 atoms, 576 k-points) to 70 s (35 atoms, 30 k-points, cell with vacuum) on 4 vCPUs, summing to 4.4 min.", "r²SCAN single point, 9 runs (cell with vacuum): from 12 s (20 atoms, 225 k-points) to 77 s (80 atoms, 24 k-points) on 16 vCPUs (AMD EPYC), summing to 6.0 min.", "r²SCAN single point with band energies, 4 runs (cell with vacuum): from 31 s (30 atoms, 225 k-points, bands at 23 k-points) to 3.0 min (80 atoms, 24 k-points, bands at 22 k-points) on 16 vCPUs (AMD EPYC), summing to 7.4 min.", "r²SCAN single point with band energies, 2 runs (5 atoms, bands at 1 k-point): 5 s (256 k-points) and 5 s (500 k-points) on 4 vCPUs (AMD EPYC).", "HSE06 single point (5 atoms, 256 k-points): 5 s on 16 vCPUs (AMD EPYC).", "HSE06 single point, 4 runs (cell with vacuum): from 81 s (20 atoms, 36 k-points) to 27 min (60 atoms, 9 k-points) on 16 vCPUs (AMD EPYC), summing to 40 min.", "Together these used 18 vCPU-hours.", "These runs were for 4 cuts of its faces together."]}}